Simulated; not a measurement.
{"formula": "Sc2RhAs2", "space_group": "P6_3/mmc", "property": "optical response and colour of a metal", "method": {"name": "r²SCAN", "program": "dft", "known_error": "In our tests on 21 metals, its reflectance near 633 nm missed the measured one by 4 percentage points in the median, but by 19 to 28 in copper, TiN and AuAl₂, and in an earlier test by 38 in VN."}, "notes": ["The spectrum is that of independent particles, without local fields or spin–orbit coupling. The free electrons' damping isn't calculated, but taken as 0.1 eV. The transitions between bands are smeared by 0.1 eV, and their lifetimes, which would smooth peaks and dips, are left out.", "A reflectance is a flat surface's at normal incidence, and the colour is that of its mirror reflection in daylight. They and ε are means over polarisations. The film is free-standing and has that mean ε, and the sunlight is AM1.5G. The sphere is far smaller than the wavelength, and a value for a range is a mean over photon energy. The dip is the lowest clear local minimum from 390 to 750 nm, and its place is only rough.", "The lowest plasmon is taken as the first energy at which ε₁ rises through zero with an ε₂ under 2, or under 5 if that zero is sharp. The strongest peak of energy loss can lie far higher. Over 8 eV ε₁ often grazes zero, so the plasmon can be many eV wide, and another zero could have counted. Its energy hasn't been tested against measurement."], "values": {"unscreened_plasma_energy_of_free_electrons_eV": 3.8, "least_unscreened_plasma_energy_over_polarisations_eV": 2.34, "polarisation_of_plasmon_and_onset": "along c", "lowest_plasmon_eV": 17.07, "interband_onset_eV": null, "reflectance_percent": {"450 nm": 50, "550 nm": 44, "633 nm": 43, "650 nm": 43}, "permittivity_at_633_nm": {"ε1": 10, "ε2": 13}, "dip_in_reflectance": {"wavelength_nm": 710, "reflectance_percent": 43}, "interband_ε2": {"0.5 eV": 18, "0.75 eV": 15, "1 eV": 17, "1.25 eV": 12, "1.5 eV": 9.9, "2 eV": 13, "3 eV": 16, "5 eV": 10}, "colour_CIELAB": {"L*": 72, "a*": 1, "b*": -5, "C*": 5}, "sunlight_absorbed_by_an_opaque_piece_percent": 53, "daylight_through_a_10_nm_film_percent": 29, "width_of_hyperbolic_range_eV": 0.0, "absorption_of_a_small_sphere_in_water_um2_per_um3": {"400 to 700 nm": 12, "700 to 1350 nm": 5.9}, "mean_interband_ε2_from_800_to_2500_nm": 14}, "structure": {"cell": {"a": 4.214, "c": 11.844}, "sites": [["Sc", "4f", "1/3", "2/3", 0.6148], ["Rh", "2b", 0, 0, 0.25], ["As", "2a", 0, 0, 0], ["As", "2c", "1/3", "2/3", 0.25]], "relaxed_in": "r²SCAN", "starting_structure": "a calculated one from the Alexandria database"}, "ground_state": {"method": "r²SCAN", "program": "dft", "energy_above_hull_meV_per_atom": 105, "magnetic_order": "none"}, "notes_on_the_results": {"notes": ["The free electrons' plasma energy is 3.80 eV (2.3 across c and 5.7 along c). The plasmon is given for light polarised along c, where the crystal conducts best. That polarisation's ε₁ first rises through zero at 1.79 eV, but with an ε₂ of 12 that is too damped to count as a plasmon. The lowest zero that is sharp, or has little loss, is the plasmon at 17.07 eV.", "Up to 8 eV, the mean ε₂ of the transitions between bands has a local peak of 18 at 2.8 eV. For light polarised along c, the ε₂ of the transitions between bands is already over 1 at 0.3 eV, the lowest energy that is looked at, so no onset is given. A clear window, in which it stays under 1 just above the plasmon, is looked for only where the plasmon lies under 5 eV.", "The absorption of a small sphere of it in water has no strong, clear peak between 0.5 and 5 eV, but rises to 50 μm² per μm³ by 5 eV. The sphere's plasmon needs ε₁ near −3.5 and a small ε₂.", "From 0.61 eV to 1.79 eV, ε₁ is negative for one polarisation and positive for another, and that is the widest of several such stretches. But to count as hyperbolic it has to be larger in size than ε₂ in both, and no such range is 0.05 eV wide. Within that stretch it comes nearest at 1.24 eV, where ε is 9.4 + 10i across c and −13 + 18i along c."]}, "run_times": {"this_property": ["r²SCAN single point with independent-particle optics (10 atoms, 400 k-points, 154 bands, k·p interpolation between the k-points): 1.8 min on 4 vCPUs (AMD EPYC)."]}}